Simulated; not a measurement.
{"formula": "Zr2Co", "space_group": "I4/mcm", "property": "a calculation that gave no result", "of": "relaxed structure and ground state", "method": {"name": "OFR2", "program": "VASP 6.6.1", "in_general": "The crystal is relaxed with density functional theory in VASP, a plane-wave PAW code, using OFR2, a meta-GGA functional that takes the density's Laplacian in place of the orbitals' kinetic energy, with spin. DFT starts from a learned potential's guess (PET-MAD or PET-OMat) where that lies near the starting structure, and from the starting structure too where the guess goes far. A few collinear magnetic orders are tried wherever a moment survives, and the relaxation keeps the starting symmetry unless such an order lowers it. All this is at 0 K, for perfectly ordered crystals, without zero-point energy, spin–orbit coupling, a Hubbard U or long-range dispersion forces. VASP gives the energies, forces and stresses, and our own optimiser moves the atoms and the cell, with the stress corrected for the finite cutoff. In our tests 14 of 17 magnets with up to four atoms gave a result, for 4 to 38 core-hours each, and most larger ones hadn't after three hours on 16 CPUs. Its stress missed its energy's slope by enough to move the volumes of elemental H, Mn and Fe by 4 to 5%, and its forces on Zr were noisy by up to 0.08 eV/Å. Two elements that it doesn't take here converged in it to energies that seem too low by over 0.1 eV per atom, and a compound could do the same."}, "notes": ["Its times may leave out other runs that it had begun."], "structure": {"relaxed_in": null, "starting_structure": "a measured one from the Crystallography Open Database", "before_relaxation": {"space_group": "I4/mcm", "cell": {"a": 6.364, "c": 5.518}, "sites": [["Zr", "8h", 0.1704, 0.6704, 0], ["Co", "4a", 0, 0, 0.25]]}}, "notes_on_the_results": {"notes": ["The electrons did not reach self-consistency."]}, "run_times": {"this_calculation": ["VASP, OFR2 single point, with its SCF unconverged, 2 runs (6 atoms, 45 k-points, spin-polarised, light settings): 48 to 52 min each on 4 vCPUs (AMD EPYC).", "VASP, check of an input that wasn't run, unfinished: 2 s on 4 vCPUs (AMD EPYC).", "Together these used 6.7 vCPU-hours."]}}